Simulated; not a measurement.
{"formula": "TiTaNi6", "space_group": "P-6m2", "property": "relaxed structure and formation energy", "method": {"name": "r²SCAN", "program": "dft", "known_error": "On alloys and other crystals with few anions or none in our tests, it missed measured formation enthalpies by 0.05 eV per atom and volumes by 1.5% on average. Its competing phases and elements may have used any of our builds. Put on one zero, their energies agreed within 0.13 meV per atom in nine of ten, but about one magnetic run in fifty ended in another state."}, "notes": ["A learned potential took the relaxation's first steps, and DFT finished it. No distortion of lower symmetry was looked for, except any that an order of spins or orbitals brings, so the crystal may be unstable against one.", "The values with spin–orbit coupling rest on a further run, with no atom moved. All the others leave it out.", "The hull is built from a list of measured and predicted phases of these elements, in the same method. Most of those were relaxed by a learned potential and then loosely by DFT, which in a few left the potential's cell as it was.", "In our tests the cohesive energies of 22 transition metals missed by 0.4 eV per atom on average, and a compound carries its elements' errors in proportion.", "The states at the Fermi level are averaged over about 0.1 eV.", "A label such as Ni1 counts that element's sites, in the structure's order.", "The formation energy is relative to ω-Ti (lower in r²SCAN than its usual form), bcc Ta and ferromagnetic fcc Ni.", "Our list of phases has no other structure of this formula, so none was compared.", "The relaxed crystal is itself among the listed phases, one from the Materials Project."], "structure": {"cell": {"a": 5.077, "c": 4.194}, "sites": [["Ti", "1a", 0, 0, 0], ["Ta", "1d", "1/3", "2/3", 0.5], ["Ni", "3j", 0.5053, 0.4947, 0], ["Ni", "3k", 0.8296, 0.1704, 0.5]], "relaxed_in": "r²SCAN", "before_relaxation": {"source": "a calculated one from the Materials Project", "space_group": "P-6m2", "cell": {"a": 5.079, "c": 4.197}, "sites": [["Ti", "1a", 0, 0, 0], ["Ta", "1d", "1/3", "2/3", 0.5], ["Ni", "3j", 0.5053, 0.4947, 0], ["Ni", "3k", 0.8297, 0.1703, 0.5]]}}, "values": {"formation_energy_eV_per_atom": -0.392, "energy_above_hull_meV_per_atom": 11, "cohesive_energy_eV_per_atom": 5.46, "band_gap_eV": 0.0, "states_at_fermi_level_per_eV_per_atom": 0.43, "unenhanced_sommerfeld_coefficient_mJ_per_K2_per_mol_of_atoms": 1.01, "density_g_per_cm3": 10.3, "volume_Å3_per_atom": 11.71, "magnetic_order": "none", "formation_energy_with_spin_orbit_eV_per_atom": -0.394, "band_gap_with_spin_orbit_eV": 0.0, "states_at_fermi_level_with_spin_orbit_per_eV_per_atom": 0.43, "dimensions_of_bonding": 3, "is_polar": false, "nearest_neighbours_Å": {"Ni–Ni": 2.46, "Ta–Ni": 2.54, "Ti–Ni": 2.54}, "neighbours": {"Ti": "12 Ni (6 at 2.54 and 6 at 2.58 Å) [anticuboctahedron]", "Ta": "12 Ni (6 at 2.54 and 6 at 2.59 Å) [anticuboctahedron]", "Ni1": "8 Ni (2 at 2.46, 4 at 2.54 and 2 at 2.62 Å), 2 Ti at 2.54 Å and 2 Ta at 2.59 Å [anticuboctahedron]", "Ni2": "8 Ni (2 at 2.48, 4 at 2.54 and 2 at 2.60 Å), 2 Ta at 2.54 Å and 2 Ti at 2.58 Å [anticuboctahedron]"}, "shortest_distances_of_other_pairs_Å": {"Ti–Ta": 3.6}, "lowest_mixture_of_other_formulas": [{"formula": "TaNi3", "space_group": "I4/mmm", "share_of_atoms": 0.5, "formation_energy_eV_per_atom": -0.341, "structure_is_from": "the Materials Project"}, {"formula": "TiNi3", "space_group": "P6_3/mmc", "share_of_atoms": 0.5, "formation_energy_eV_per_atom": -0.465, "structure_is_from": "the Materials Project"}], "energy_above_that_mixture_meV_per_atom": 11}, "notes_on_the_results": {"notes": ["No lower state came from starting with parallel spins."]}, "run_times": {"relaxation_and_ground_state": ["r²SCAN single point, 5 runs (8 atoms): from 6 s (441 k-points, light settings) to 15 s (1,200 k-points) on 4 vCPUs, summing to 51 s.", "r²SCAN relaxation (8 atoms, 576 k-points, 6 steps): 13 s on 4 vCPUs (AMD EPYC 9R45).", "r²SCAN single point with band energies (8 atoms, 640 k-points, bands at 209 k-points): 31 s on 4 vCPUs (Intel Xeon Platinum 8488C).", "r²SCAN single point with density of states (8 atoms, 252 k-points, 2,016-point k-mesh for the density of states): 21 s on 4 vCPUs (Intel Xeon Platinum 8488C).", "r²SCAN+SOC single point with density of states (8 atoms, 252 k-points, 2,016-point k-mesh for the density of states): 1.9 min on 4 vCPUs (Intel Xeon Platinum 8375C).", "Together these used 15 vCPU-minutes."]}}